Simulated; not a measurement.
{"fragment": "Zn(C2H5)2", "formula": "ZnC4H10", "face": "Co(0001)", "about": "Part of a network of reactions for the thermal atomic layer deposition of Co on itself. The slab was cut from the crystal at rev-vdW-DF2's lattice (a = 2.478, c = 4.003 Å), and is 6.0 Å thick, with its lowest 50% of atoms held. It's a magnet in rev-vdW-DF2, with up to 1.7 μB on an atom, and the learned potentials that proposed its structures take no spin. In rev-vdW-DF2's tests of this slab with Cl, CO and an adatom, a finer k-mesh than the energies' moved an energy of adsorption by up to 0.02 eV (1.2%), a wider cell (where the site was the same) by 0.01 eV (0.7%), and more held layers by 0.02 eV (0.9%), where the percentages are of those energies' mean size. r²SCAN+rVV10 makes the clean slab a stronger magnet than rev-vdW-DF2 does (1.80 μB an atom against 1.67), and can stand apart on it: counted from CH₄ and H₂, it puts a C atom 0.67 eV higher, against at most 0.13 on the pure metals without spin.", "method": "Plane-wave PAW DFT. rev-vdW-DF2 made the structures and vibrations, from starts that learned potentials proposed, and r²SCAN+rVV10, optB88-vdW and RPBE are single points on those structures. optB88-vdW is close kin to rev-vdW-DF2, so their agreement shows little, and RPBE has no dispersion, so it binds large fragments too weakly. A star marks what is adsorbed. Each fragment is alone in its cell on a clean face, where a film that grows is crowded and rough. Energies are electronic, with no zero-point energy unless they say so. The slab is Co64, with its lowest 32 atoms held, in a cell of 0.85 nm² by 22.5 Å, with a dipole correction. Its k-mesh is 2×2 shifted for structures and 3×3 shifted for energies, which are extrapolated from a Gaussian smearing of 0.2 eV. Each energy had a search for lower electronic states. rev-vdW-DF2's also tested for a magnet, and the other methods have spin only where it found one. Free molecules and solids were relaxed in rev-vdW-DF2 too, in cells and meshes of their own, and each method has one cutoff for them and the slab. Atoms count as bonded within 1.22 times the sum of their covalent radii plus 0.1 Å, and hollows of different stacking aren't told apart. Wavenumbers are with the slab held still, so by the reduced mass the stretch of a bond to one of its atoms is too low, by up to about half where that atom is much the lighter.", "search": "The learned potential PET-MAD relaxed 112 starts, which were made by bringing the free molecule down onto the face, and as that could put its centre on the slab, 72 more that were docked. It then tried 96 changes to the lowest. Another learned potential relaxed 144 more starts. DFT relaxed 2 of the proposed structures.", "known_errors": ["Against 9 binding energies of H, O and small molecules on Ru, Rh and Ir, derived from measurements, the mean absolute error was 0.33 eV (29% of the mean size) in rev-vdW-DF2, 0.49 (43%) in r²SCAN+rVV10, 0.33 (29%) in optB88-vdW and 0.29 (25%) in RPBE. In rev-vdW-DF2, all of them were too strong. RPBE's error is mostly that of NH₃ and two alkanes, which it binds too weakly or not at all. In rev-vdW-DF2, 7 differences between them of over 0.2 eV (0.61 on average) were 25% off, and 100% had the right sign. So rev-vdW-DF2 missed our pass mark (0.2 eV and 25%, with differences under 50% off and 85% right in sign). Trends between faces are barely tested. No measured case had a halogen, a precursor or a large ligand, or was on Mo or a compound.", "In all 26 whole reactions that were checked against tabulated enthalpies (of metal halides, carbonyls and RuO₄), all four methods put the way from the gaseous precursor to the film too far uphill, by a mean 1.6 to 1.9 eV a molecule (47% to 57% of the mean size). Their spread doesn't show this error, and how it's shared among the steps is unknown.", "A random 75 early fragments were searched again, about three times as hard and from another seed. In rev-vdW-DF2 that found a state over 0.1 eV lower (3% of a mean formation energy) in 6 of them, by at most 0.8 eV. The larger ones among them had had about 50 to 65 starts on PET-MAD, where later ones have 112."], "first_starts_that_became_something_else_on_PET-MAD": {"Zn(C2H5)* + C2H5*": 93, "Zn(C2H5)* + CH3CH* + H*": 4, "Zn(C2H5)* + CH3C* + 2 H*": 3}, "outcome": "No minimum was found in which it stays whole. In rev-vdW-DF2 the lowest of its starts relaxed to Zn(C2H5)* + C2H5*.", "run_times": ["a search for a fragment's poses with the learned potential PET-MAD (79 atoms): 2,462 s on 16 vCPUs (Intel Xeon).", "relaxations with a learned potential, and not DFT (79 atoms): 46 s on one shared H100.", "rev-vdW-DF2 relaxation of a slab, 3 runs (64 to 79 atoms): 82 to 1,174 s each on 16 vCPUs (AMD EPYC, Intel Xeon).", "rev-vdW-DF2 single point on a slab, with a search for lower electronic states, 2 runs (64 atoms): 138 to 294 s each on 16 vCPUs (Intel Xeon).", "r²SCAN+rVV10 single point on a slab, with a search for lower electronic states (64 atoms): 241 s on 16 vCPUs (AMD EPYC).", "optB88-vdW single point on a slab, with a search for lower electronic states (64 atoms): 277 s on 16 vCPUs (Intel Xeon).", "RPBE single point on a slab, with a search for lower electronic states (64 atoms): 124 s on 16 vCPUs (AMD EPYC)."]}